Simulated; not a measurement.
{"subject": "Diffusion of Ir along the coincidence interface of Ru(0001) with Ti-terminated TiN(111)", "series": ["Solutes and the host's own atoms diffusing along the coincidence interface of Ru(0001) with Ti-terminated TiN(111), in which the moving element changes", "Diffusion of Ir along interfaces of Ru (hcp), in which the liner or cap changes"], "method": "Plane-wave PAW r²SCAN, at a cutoff of 570 eV, with no spin–orbit coupling, zero-point energy, tunnelling or entropy. The periodic cell has 187 sites and one defect, 10.8 Å from its images. Its size is fixed, as are the atoms at its second interface, 12.9 Å away through the Ru and 9.5 Å on the other side. The perfect crystal's cell has 96 sites, and meshes that are about as dense. A learned potential proposed the defect's forms and the hops between them, some of several atoms at once, from 4.5 Å into the Ru, where heights are negative, to 1.0 Å beyond the interface. The guest wasn't tried on the sites of the TiN or inside that, where it may lie lower. An optimiser of ours then relaxed on r²SCAN's forces the forms that might be lowest, and the forms and saddles of the lowest routes, aiming at 0.03 eV/Å, on 4 k-points and with a Gaussian smearing of 0.25 eV. Those runs had no spin. It passed by those of the host's hops that the potential, corrected by the case's DFT results, put about 0.3 eV or more under their route's top. Hops in which atoms pass from site to site in a ring round the cell were left out. Each relaxed hop was traced from end to end, in steps that move no atom by more than about 1 Å, so a short one may have no points but its ends and its top. No frequencies were calculated. Each energy is a single point on 25 k-points, with a search for lower electronic states, extrapolated from a smearing of 0.15 eV. There the program solves a few k-points and interpolates to the rest, and the search's trials take a coarser mesh. The other methods are such single points on r²SCAN's deciding structures, on 25 k-points, scaled to their own volume of Ru: PBEsol (480 eV, lengths × 0.9954) and RPBE (480 eV, lengths × 1.0116). Lengths, charges and moments are r²SCAN's. A route is a chain of hops that carries Ir on without end, at least partly along the named direction, and its migration barrier is its highest point over that defect's lowest form. A guest and its vacancy or extra atom travel together, within about half the cell's width, so routes on which they part are left out. Each activation energy counts from the lowest state in its own cell, so where the interface binds the mover it can have a higher one than the crystal and still carry more. An activation energy adds the cost of forming that defect from the lowest state of Ir in the same cell, with the host's atoms taken from or given to the perfect crystal.", "known_errors": "In random cases without a gap, a second search, twice as hard and on another potential, changed the easiest direction's value by 0.03 eV on average (2% of the mean value), and by over 0.1 eV in 4 of 32, and the other direction's by 0.02 eV on average (1% of the mean value), and by over 0.1 eV in 3 of 32. In tests, mostly of metals' grain boundaries, a new search in a cell of about twice the area changed the easiest direction's value by 0.15 eV on average (8% of the mean value), and by over 0.1 eV in 7 of 12, and the other direction's by 0.13 eV on average (6% of the mean value), and by over 0.1 eV in 3 of 11. One ordered boundary or interface at 0 K isn't a real one, which is more disordered and has many routes.", "lab_check": "This sort missed its lab check, of activation energies along wires' interfaces. Differences between liners or caps were off by 0.39 eV, or 128% of their measured size. Real liners and caps are often amorphous, and ours are crystals.", "clean_interface": {"method": "r²SCAN", "surface_cells_of_wire_and_partner": [16, 13], "angle_between_their_shortest_lattice_vectors_deg": 13.9, "wire_strain_percent": 0, "partner_principal_strains_percent": [0.3, 0.3], "wire_thickness_A": 12.9, "partner_thickness_A": 9.5, "wire_atoms_in_a_full_layer": 16, "wire_atoms_added_at_the_interface": 0, "wires_outer_layers": [{"atoms": 16, "spacing_from_the_partners_first_layer_A": 2.24}], "pairs_across_the_interface": {"Ru-N": {"shortest_A": 3.45}, "Ru-Ti": {"shortest_A": 2.41, "within_3.67_A": {"pairs_per_nm2": 53.3, "mean_A": 2.99}}}, "work_of_separation_J_m2": 5.19, "work_of_parting_one_layer_within_the_wire_J_m2": 4.95, "found_by": "learned potentials' searches over translations and the number of the wire's atoms, with the lowest forms relaxed in r²SCAN. The orientation and termination were chosen, and the interface was kept sharp."}, "in_the_perfect_crystal": [{"defect": "Ir on a site", "searched": {"PET-MAD": {"starts": 5, "forms": 1}, "r²SCAN": {"forms": 1}}, "forms": [{"form": "A", "Ir": {"neighbours_A": {"Ru": [2.65, 2.65, 2.65, 2.65, 2.65, 2.65, 2.71, 2.71, 2.71, 2.71, 2.71, 2.71]}, "next_atom_beyond_those_A": 3.78, "Voronoi_volume_A3": 13.6, "from_the_nearest_Ru_site_A": 0.0, "Bader_charge_e": -0.43}, "over_the_lowest_form_eV": {"r²SCAN": 0.0}}], "lowest_form_over_the_lowest_state_of_Ir_here_eV": {"r²SCAN": 0.0, "PBEsol": 0.0, "RPBE": 0.0}}, {"defect": "Ir in place of Ru, with one Ru vacancy", "searched": {"PET-MAD": {"starts": 40, "forms": 11, "paths": 33}, "r²SCAN": {"forms": 10, "paths": 3, "further_tops_looked_at": 1}}, "forms": [{"form": "A", "Ir": {"neighbours_A": {"Ru": [2.64, 2.64, 2.64, 2.65, 2.66, 2.66, 2.69, 2.7, 2.71, 2.72, 2.73]}, "next_atom_beyond_those_A": 3.75, "Voronoi_volume_A3": 14.6, "from_the_nearest_Ru_site_A": 0.01, "Bader_charge_e": -0.43}, "emptiest_Ru_site_before_it_was_emptied": {"neighbours_A": {"Ru": [2.64, 2.64, 2.64, 2.64, 2.64, 2.64, 2.7, 2.7, 2.7, 2.7, 2.7, 2.7]}, "next_atom_beyond_those_A": 3.78, "Voronoi_volume_A3": 13.5}, "nearest_atom_to_that_site_now_A": 2.61, "Ir_to_that_A": 2.69, "over_the_lowest_form_eV": {"r²SCAN": 0.0}}, {"form": "B", "Ir": {"neighbours_A": {"Ru": [2.64, 2.64, 2.64, 2.65, 2.65, 2.67, 2.67, 2.7, 2.7, 2.74, 2.74]}, "next_atom_beyond_those_A": 3.76, "Voronoi_volume_A3": 14.7, "from_the_nearest_Ru_site_A": 0.03, "Bader_charge_e": -0.42}, "emptiest_Ru_site_before_it_was_emptied": {"neighbours_A": {"Ru": [2.64, 2.64, 2.64, 2.64, 2.64, 2.64, 2.7, 2.7, 2.7, 2.7, 2.7, 2.7]}, "next_atom_beyond_those_A": 3.78, "Voronoi_volume_A3": 13.5}, "nearest_atom_to_that_site_now_A": 2.61, "Ir_to_that_A": 2.61, "over_the_lowest_form_eV": {"r²SCAN": 0.02}}, {"form": "C", "Ir": {"neighbours_A": {"Ru": [2.64, 2.64, 2.65, 2.66, 2.66, 2.66, 2.7, 2.7, 2.71, 2.71, 2.71, 2.72]}, "next_atom_beyond_those_A": 3.78, "Voronoi_volume_A3": 13.6, "from_the_nearest_Ru_site_A": 0.02, "Bader_charge_e": -0.45}, "emptiest_Ru_site_before_it_was_emptied": {"neighbours_A": {"Ru": [2.64, 2.64, 2.64, 2.64, 2.64, 2.64, 2.7, 2.7, 2.7, 2.7, 2.7, 2.7]}, "next_atom_beyond_those_A": 3.78, "Voronoi_volume_A3": 13.5}, "nearest_atom_to_that_site_now_A": 2.61, "Ir_to_that_A": 3.77, "over_the_lowest_form_eV": {"r²SCAN": 0.08}}], "lowest_form_over_the_lowest_state_of_Ir_here_eV": {"r²SCAN": 2.78, "PBEsol": 3.01, "RPBE": 2.62}, "main_hops": [{"hop": 1, "between_forms": ["A", "A"], "atoms_that_move_A": [["Ru", 2.68]], "Ru_at_the_top": {"neighbours_A": {"Ru": [2.43, 2.43, 2.51, 2.83, 2.83, 2.83, 2.83], "Ir": [2.44]}, "next_atom_beyond_those_A": 3.51, "Voronoi_volume_A3": 16.8, "Bader_charge_e": 0.13}, "top_over_its_two_ends_eV": {"r²SCAN": [2.52, 2.52]}, "top_over_the_lowest_form_eV": {"r²SCAN": 2.52}}, {"hop": 2, "between_forms": ["A", "A"], "atoms_that_move_A": [["Ir", 2.68]], "Ir_at_the_top": {"neighbours_A": {"Ru": [2.42, 2.46, 2.46, 2.56, 2.79, 2.79, 2.79, 2.79]}, "next_atom_beyond_those_A": 3.48, "Voronoi_volume_A3": 16.8, "Bader_charge_e": -0.31}, "top_over_its_two_ends_eV": {"r²SCAN": [2.61, 2.61]}, "top_over_the_lowest_form_eV": {"r²SCAN": 2.61}}], "lowest_route_in_any_direction": {"hops_in_a_repeat": 4, "repeat_A": 2.7, "highest_hop": 2, "migration_barrier_eV": {"r²SCAN": 2.61, "PBEsol": 2.69, "RPBE": 2.4}}}, {"defect": "Ir as an interstitial, or on a site beside an interstitial Ru atom", "not_calculated": "The learned potential put this defect's forms, and any routes that it found, over 1 eV above another's."}], "at_the_interface": [{"defect": "Ir on a site", "searched": {"PET-MAD": {"starts": 28, "forms": 12}, "r²SCAN": {"forms": 6}}, "forms": [{"form": "A", "Ir": {"height_A": -1.06, "neighbours_A": {"Ru": [2.65, 2.66, 2.66, 2.69, 2.69, 2.69, 2.73, 2.73, 2.73], "Ti": [2.78, 2.79, 2.79]}, "next_atom_beyond_those_A": 3.39, "Voronoi_volume_A3": 14.1, "from_the_nearest_Ru_site_A": 0.06, "Bader_charge_e": -0.93}, "over_the_lowest_form_eV": {"r²SCAN": 0.0}}, {"form": "B", "Ir": {"height_A": -1.06, "neighbours_A": {"Ti": [2.54, 2.83], "Ru": [2.66, 2.68, 2.68, 2.69, 2.69, 2.7, 2.73, 2.74, 2.79]}, "next_atom_beyond_those_A": 3.22, "Voronoi_volume_A3": 14.4, "from_the_nearest_Ru_site_A": 0.04, "Bader_charge_e": -0.93}, "over_the_lowest_form_eV": {"r²SCAN": 0.06}}, {"form": "C", "Ir": {"height_A": -1.08, "neighbours_A": {"Ti": [2.45, 3.03, 3.08], "Ru": [2.66, 2.67, 2.68, 2.7, 2.7, 2.73, 2.73, 2.75, 2.79]}, "next_atom_beyond_those_A": 3.67, "Voronoi_volume_A3": 14.4, "from_the_nearest_Ru_site_A": 0.04, "Bader_charge_e": -0.93}, "over_the_lowest_form_eV": {"r²SCAN": 0.08}}], "lowest_form_over_the_lowest_state_of_Ir_here_eV": {"r²SCAN": 0.0, "PBEsol": 0.0, "RPBE": 0.0}}, {"defect": "Ir in place of Ru, with one Ru vacancy", "searched": {"PET-MAD": {"starts": 292, "forms": 264, "paths": 403}, "r²SCAN": {"forms": 35, "paths": 18, "further_tops_looked_at": 4}}, "forms": [{"form": "A", "Ir": {"height_A": -1.02, "neighbours_A": {"Ti": [2.62, 2.71, 2.93], "Ru": [2.69, 2.7, 2.7, 2.71, 2.71, 2.74, 2.74, 2.75, 2.79]}, "next_atom_beyond_those_A": 3.6, "Voronoi_volume_A3": 14.4, "from_the_nearest_Ru_site_A": 0.09, "Bader_charge_e": -1.01}, "emptiest_Ru_site_before_it_was_emptied": {"height_A": -1.21, "neighbours_A": {"Ti": [2.41], "Ru": [2.59, 2.59, 2.63, 2.67, 2.67, 2.68, 2.68, 2.69, 2.75]}, "next_atom_beyond_those_A": 3.48, "Voronoi_volume_A3": 14.1}, "nearest_atom_to_that_site_now_A": 2.17, "Ir_to_that_A": 4.54, "over_the_lowest_form_eV": {"r²SCAN": 0.0}}, {"form": "B", "Ir": {"height_A": -1.07, "neighbours_A": {"Ti": [2.49, 2.86], "Ru": [2.65, 2.66, 2.67, 2.7, 2.7, 2.75, 2.76, 2.77]}, "next_atom_beyond_those_A": 3.31, "Voronoi_volume_A3": 15.5, "from_the_nearest_Ru_site_A": 0.08, "Bader_charge_e": -1.0}, "emptiest_Ru_site_before_it_was_emptied": {"height_A": -1.21, "neighbours_A": {"Ti": [2.41], "Ru": [2.59, 2.59, 2.63, 2.67, 2.67, 2.68, 2.68, 2.69, 2.75]}, "next_atom_beyond_those_A": 3.48, "Voronoi_volume_A3": 14.1}, "nearest_atom_to_that_site_now_A": 2.17, "Ir_to_that_A": 2.62, "over_the_lowest_form_eV": {"r²SCAN": 0.01}}, {"form": "C", "Ir": {"height_A": -1.08, "neighbours_A": {"Ti": [2.43, 3.04, 3.17], "Ru": [2.66, 2.66, 2.67, 2.67, 2.7, 2.75, 2.76, 2.77]}, "next_atom_beyond_those_A": 3.58, "Voronoi_volume_A3": 15.4, "from_the_nearest_Ru_site_A": 0.09, "Bader_charge_e": -0.96}, "emptiest_Ru_site_before_it_was_emptied": {"height_A": -1.21, "neighbours_A": {"Ti": [2.41], "Ru": [2.59, 2.59, 2.63, 2.67, 2.67, 2.68, 2.68, 2.69, 2.75]}, "next_atom_beyond_those_A": 3.48, "Voronoi_volume_A3": 14.1}, "nearest_atom_to_that_site_now_A": 2.18, "Ir_to_that_A": 2.59, "over_the_lowest_form_eV": {"r²SCAN": 0.03}}, {"form": "D", "Ir": {"height_A": -1.03, "neighbours_A": {"Ru": [2.65, 2.67, 2.69, 2.69, 2.71, 2.73, 2.74, 2.75], "Ti": [2.73, 2.74, 2.81]}, "next_atom_beyond_those_A": 3.36, "Voronoi_volume_A3": 15.5, "from_the_nearest_Ru_site_A": 0.1, "Bader_charge_e": -0.99}, "emptiest_Ru_site_before_it_was_emptied": {"height_A": -1.11, "neighbours_A": {"Ti": [2.54, 2.89], "Ru": [2.63, 2.64, 2.64, 2.64, 2.66, 2.69, 2.73, 2.75, 2.8]}, "next_atom_beyond_those_A": 3.24, "Voronoi_volume_A3": 14.2}, "nearest_atom_to_that_site_now_A": 2.44, "Ir_to_that_A": 2.61, "over_the_lowest_form_eV": {"r²SCAN": 0.64}}, {"form": "E", "Ir": {"height_A": -1.04, "neighbours_A": {"Ti": [2.54, 2.78], "Ru": [2.65, 2.66, 2.66, 2.68, 2.7, 2.75, 2.76, 2.76, 2.81]}, "next_atom_beyond_those_A": 3.26, "Voronoi_volume_A3": 14.4, "from_the_nearest_Ru_site_A": 0.11, "Bader_charge_e": -0.94}, "emptiest_Ru_site_before_it_was_emptied": {"height_A": -1.11, "neighbours_A": {"Ti": [2.54, 2.89], "Ru": [2.63, 2.64, 2.64, 2.64, 2.66, 2.69, 2.73, 2.75, 2.8]}, "next_atom_beyond_those_A": 3.24, "Voronoi_volume_A3": 14.2}, "nearest_atom_to_that_site_now_A": 2.42, "Ir_to_that_A": 4.51, "over_the_lowest_form_eV": {"r²SCAN": 0.76}}, {"form": "F", "Ir": {"height_A": -1.07, "neighbours_A": {"Ti": [2.55, 2.77], "Ru": [2.63, 2.65, 2.66, 2.68, 2.73, 2.76, 2.8, 2.83]}, "next_atom_beyond_those_A": 3.25, "Voronoi_volume_A3": 15.9, "from_the_nearest_Ru_site_A": 0.09, "Bader_charge_e": -0.98}, "emptiest_Ru_site_before_it_was_emptied": {"height_A": -1.12, "neighbours_A": {"Ru": [2.64, 2.64, 2.64, 2.64, 2.64, 2.64, 2.73, 2.73, 2.73], "Ti": [2.83, 2.83, 2.83]}, "next_atom_beyond_those_A": 3.45, "Voronoi_volume_A3": 14.0}, "nearest_atom_to_that_site_now_A": 2.56, "Ir_to_that_A": 2.56, "over_the_lowest_form_eV": {"r²SCAN": 0.87}}], "lowest_form_over_the_lowest_state_of_Ir_here_eV": {"r²SCAN": 1.67, "PBEsol": 1.83, "RPBE": 1.58}, "main_hops": [{"hop": 1, "between_forms": ["one that isn't listed", "one that isn't listed"], "atoms_that_move_A": [["Ru", 2.82]], "Ru_at_the_top": {"height_A": -0.96, "neighbours_A": {"Ti": [2.4, 2.76], "Ru": [2.42, 2.56, 2.9, 2.93], "Ir": [2.61]}, "next_atom_beyond_those_A": 3.16, "Voronoi_volume_A3": 17.4, "Bader_charge_e": -0.54}, "top_over_the_lowest_form_eV": {"r²SCAN": 2.41}}, {"hop": 2, "between_forms": ["one that isn't listed", "one that isn't listed"], "atoms_that_move_A": [["Ir", 2.7]], "Ir_at_the_top": {"height_A": -0.83, "neighbours_A": {"Ti": [2.46, 2.55, 2.73], "Ru": [2.5, 2.55, 2.6]}, "next_atom_beyond_those_A": 3.1, "Voronoi_volume_A3": 17.4, "Bader_charge_e": -1.04}, "top_over_the_lowest_form_eV": {"r²SCAN": 2.43}}, {"hop": 3, "between_forms": ["F", "E"], "atoms_that_move_A": [["Ru", 2.54]], "Ru_at_the_top": {"height_A": -0.9, "neighbours_A": {"Ti": [2.41, 2.77, 2.81], "Ru": [2.51, 2.56, 2.58, 3.04, 3.06]}, "next_atom_beyond_those_A": 3.43, "Voronoi_volume_A3": 17.6, "Bader_charge_e": -0.64, "moment_muB": 0.55}, "top_over_its_two_ends_eV": {"r²SCAN": [1.59, 1.69]}, "top_over_the_lowest_form_eV": {"r²SCAN": 2.46}}, {"hop": 4, "between_forms": ["F", "D"], "atoms_that_move_A": [["Ir", 2.53]], "Ir_at_the_top": {"height_A": -0.83, "neighbours_A": {"Ti": [2.42, 2.68, 2.7], "Ru": [2.56, 2.57, 2.6]}, "next_atom_beyond_those_A": 3.1, "Voronoi_volume_A3": 17.6, "Bader_charge_e": -1.08}, "top_over_its_two_ends_eV": {"r²SCAN": [1.6, 1.83]}, "top_over_the_lowest_form_eV": {"r²SCAN": 2.47}}], "lowest_route_along_[2-1-10]": {"hops_in_a_repeat": 45, "repeat_A": {"[2-1-10]": 5.41, "[01-10]": 9.37}, "highest_hop": 4, "migration_barrier_eV": {"r²SCAN": 2.47, "PBEsol": 2.63, "RPBE": 2.32}}, "lowest_route_along_[01-10]": {"hops_in_a_repeat": 45, "repeat_A": {"[2-1-10]": 5.41, "[01-10]": 9.37}, "highest_hop": 4, "migration_barrier_eV": {"r²SCAN": 2.47, "PBEsol": 2.63, "RPBE": 2.32}}}, {"defect": "Ir as an interstitial, or on a site beside an interstitial Ru atom", "not_calculated": "The learned potential put this defect's forms, and any routes that it found, over 1 eV above another's."}], "result": {"in the perfect crystal": {"carried_in_r²SCAN_by": "Ir in place of Ru, with one Ru vacancy", "activation_energy_eV": {"r²SCAN": 5.39, "PBEsol": 5.7, "RPBE": 5.02}}, "along [2-1-10]": {"carried_in_r²SCAN_by": "Ir in place of Ru, with one Ru vacancy", "activation_energy_eV": {"r²SCAN": 4.15, "PBEsol": 4.46, "RPBE": 3.9}}, "along [01-10]": {"carried_in_r²SCAN_by": "Ir in place of Ru, with one Ru vacancy", "activation_energy_eV": {"r²SCAN": 4.15, "PBEsol": 4.46, "RPBE": 3.9}}, "segregation_energy_eV_negative_if_bound": {"r²SCAN": -0.31, "PBEsol": -0.29, "RPBE": -0.28}, "easiest_top_over_the_lowest_state_in_the_perfect_crystal_eV": {"r²SCAN": 3.84, "PBEsol": 4.17, "RPBE": 3.62}, "easiest_direction_less_the_perfect_crystal_eV": {"r²SCAN": -1.24, "PBEsol": -1.24, "RPBE": -1.12}, "agreement": "The methods agree on the sign. In r²SCAN, PBEsol and RPBE the activation energy is lower along the interface. They span 0.12 eV, or 10% of the largest.", "with_the_segregation_energy_counted": {"about": "That difference plus the segregation energy is the change in the activation energy of the flux of Ir, while it's dilute and in equilibrium with the perfect crystal. A strongly bound one soon fills its sites, and then gains less.", "easiest_direction_less_the_perfect_crystal_eV": {"r²SCAN": -1.56, "PBEsol": -1.53, "RPBE": -1.4}, "agreement": "The methods agree on the sign. In r²SCAN, PBEsol and RPBE that flux has a lower activation energy along the interface. They span 0.16 eV, or 10% of the largest."}, "log10_rates": {"about": "The common logarithm of (kT/h) exp(−E/kT), per second, with that activation energy as E. The prefactor is assumed, and entropies and correlation are left out, so it may be off by a few powers of ten.", "at_100_C": {"easiest direction": {"r²SCAN": -43.2, "PBEsol": -47.3, "RPBE": -39.8, "spread": 7.5}, "perfect crystal": {"r²SCAN": -59.9, "PBEsol": -64.1, "RPBE": -54.9, "spread": 9.2}}, "at_400_C": {"easiest direction": {"r²SCAN": -17.9, "PBEsol": -20.2, "RPBE": -16.1, "spread": 4.1}, "perfect crystal": {"r²SCAN": -27.2, "PBEsol": -29.5, "RPBE": -24.4, "spread": 5.1}}}}, "structures": {"of": "Ir in place of Ru, with one Ru vacancy, at the interface, relaxed in r²SCAN", "cell_A": [[10.8172, 0.0, 0.0], [-5.4086, 9.368, 0.0], [5.4086, -3.1227, 22.3658]], "interface_at_z_A": 11.18, "symbols": "N N N N N N N N N N N N N Ti Ti Ti Ti Ti Ti Ti Ti Ti Ti Ti Ti Ti Ru Ru Ru Ru Ru Ru Ru Ru Ru Ru Ru Ru Ru Ru Ru Ru Ti Ti Ti Ti Ti Ti Ti Ti Ti Ti Ti Ti Ti N N N N N N N N N N N N N Ti Ti Ti Ti Ti Ti Ti Ti Ti Ti Ti Ti Ti N N N N N N N N N N N N N Ti Ti Ti Ti Ti Ti Ti Ti Ti Ti Ti Ti Ti Ru Ru Ru Ru Ru Ru Ru Ru Ru Ru Ru Ru Ru Ru Ru Ru Ru Ru Ru Ru Ru Ru Ru Ru Ru Ru Ru Ru Ru Ru Ru Ru Ru Ru Ru Ru Ru Ru Ru Ru Ru Ru Ru Ru Ru Ru Ru Ru Ru Ru Ru Ru Ru Ru Ru Ru Ru Ru Ru Ru Ru Ru Ru Ru Ru Ru Ru Ru Ru Ru Ru Ru Ru Ru Ru Ru Ru Ru Ir", "lowest_form_A": [[9.99, 3.34, 18.35], [12.06, 1.21, 18.32], [2.09, 4.08, 18.36], [14.12, -0.96, 18.36], [4.12, 1.94, 18.35], [5.0, 4.84, 18.37], [0.02, 6.22, 18.4], [6.19, -0.24, 18.4], [7.04, 2.65, 18.37], [7.91, 5.51, 18.37], [8.33, -2.35, 18.4], [9.15, 0.51, 18.36], [11.24, -1.65, 18.35], [8.7, 2.21, 19.55], [10.82, 0.04, 19.5], [11.66, 2.86, 19.5], [12.87, -2.19, 19.55], [2.87, 0.72, 19.5], [3.78, 3.61, 19.55], [9.57, 5.0, 19.54], [4.91, -1.5, 19.53], [5.77, 1.47, 19.54], [6.65, 4.33, 19.54], [1.76, 5.74, 19.53], [7.88, -0.61, 19.53], [4.61, 6.52, 19.54], [1.18, 5.91, 21.86], [5.34, -1.08, 21.86], [3.97, 1.2, 21.75], [2.53, 3.52, 21.76], [3.86, 5.81, 21.76], [8.02, -1.2, 21.86], [6.76, 1.18, 21.76], [5.32, 3.51, 21.74], [6.6, 5.89, 21.74], [10.68, -1.15, 21.75], [9.41, 1.17, 21.76], [8.02, 3.59, 21.74], [9.32, 6.0, 21.76], [13.42, -1.06, 21.76], [12.06, 1.21, 21.77], [10.7, 3.58, 21.75], [7.52, 7.25, 12.27], [9.51, 5.09, 12.29], [5.01, -1.39, 12.33], [0.73, 2.98, 12.31], [1.64, 5.82, 12.33], [7.89, -0.72, 12.31], [2.94, 0.85, 12.28], [3.72, 3.68, 12.3], [4.6, 6.49, 12.26], [10.82, -0.01, 12.08], [5.81, 1.51, 12.3], [6.64, 4.36, 12.3], [8.66, 2.17, 12.29], [-1.65, 6.76, 13.48], [0.38, 4.62, 13.49], [1.24, 7.48, 13.5], [2.45, 2.48, 13.44], [3.31, 5.35, 13.48], [9.59, -1.16, 13.41], [4.56, 0.28, 13.48], [5.38, 3.18, 13.47], [6.26, 6.05, 13.45], [12.47, -0.42, 13.39], [7.45, 0.97, 13.48], [8.3, 3.86, 13.46], [10.37, 1.69, 13.4], [7.91, 5.56, 14.67], [9.96, 3.4, 14.67], [-0.01, 6.27, 14.68], [12.03, 1.23, 14.61], [2.06, 4.12, 14.67], [2.91, 7.01, 14.67], [3.31, -0.92, 14.65], [4.14, 1.96, 14.67], [4.98, 4.86, 14.68], [11.23, -1.63, 14.62], [6.22, -0.22, 14.68], [7.04, 2.66, 14.68], [9.15, 0.51, 14.63], [9.56, 5.06, 15.92], [11.63, 2.9, 15.89], [1.66, 5.8, 15.93], [2.89, 0.75, 15.89], [3.73, 3.64, 15.91], [4.58, 6.52, 15.91], [4.97, -1.42, 15.93], [5.8, 1.47, 15.92], [6.65, 4.35, 15.91], [12.89, -2.14, 15.9], [7.9, -0.69, 15.92], [8.72, 2.17, 15.9], [10.81, 0.02, 15.88], [8.31, 3.84, 17.15], [10.39, 1.68, 17.14], [0.41, 4.58, 17.17], [12.48, -0.46, 17.14], [2.48, 2.42, 17.15], [3.33, 5.31, 17.16], [9.15, 6.73, 17.16], [4.56, 0.25, 17.17], [5.38, 3.15, 17.16], [6.25, 6.03, 17.15], [6.65, -1.91, 17.2], [7.47, 0.98, 17.16], [9.56, -1.18, 17.15], [10.69, 0.43, 1.6], [9.36, 2.76, 1.55], [8.02, 5.09, 1.53], [6.64, 7.44, 1.55], [2.59, 0.38, 1.59], [1.27, 2.76, 1.59], [-0.08, 5.09, 1.54], [-1.45, 7.41, 1.54], [5.28, 0.39, 1.54], [3.96, 2.74, 1.56], [2.62, 5.11, 1.54], [1.24, 7.44, 1.51], [7.98, 0.42, 1.54], [6.64, 2.75, 1.53], [5.3, 5.11, 1.53], [3.94, 7.46, 1.54], [9.34, -0.38, 3.66], [8.01, 1.96, 3.67], [6.66, 4.3, 3.65], [5.29, 6.64, 3.67], [1.24, -0.4, 3.68], [-0.1, 1.97, 3.68], [-1.45, 4.31, 3.66], [-2.81, 6.63, 3.65], [3.96, -0.4, 3.66], [2.61, 1.95, 3.69], [1.26, 4.31, 3.66], [-0.1, 6.64, 3.65], [6.65, -0.39, 3.66], [5.31, 1.95, 3.66], [3.96, 4.3, 3.66], [2.6, 6.65, 3.65], [8.02, 0.38, 5.83], [6.67, 2.73, 5.83], [5.31, 5.06, 5.83], [3.95, 7.41, 5.83], [10.71, 0.38, 5.81], [9.37, 2.73, 5.83], [8.01, 5.06, 5.83], [6.65, 7.4, 5.82], [2.61, 0.37, 5.81], [1.25, 2.72, 5.82], [-0.1, 5.06, 5.83], [-1.46, 7.4, 5.83], [5.32, 0.38, 5.83], [3.97, 2.71, 5.83], [2.61, 5.06, 5.83], [1.25, 7.41, 5.83], [9.41, -0.39, 7.94], [8.05, 1.94, 7.95], [6.66, 4.28, 7.96], [5.28, 6.59, 7.95], [12.02, -0.4, 7.9], [10.72, 1.89, 7.94], [9.36, 4.29, 7.94], [7.99, 6.62, 7.94], [3.98, -0.43, 7.93], [2.63, 1.9, 7.92], [1.26, 4.25, 7.93], [-0.1, 6.61, 7.94], [6.68, -0.41, 7.95], [5.34, 1.92, 7.94], [3.96, 4.24, 7.94], [2.6, 6.59, 7.95], [8.09, 0.37, 10.08], [5.28, 5.0, 10.1], [3.89, 7.41, 10.06], [9.47, 2.76, 10.08], [7.99, 5.1, 10.1], [6.52, 7.44, 10.06], [2.55, 0.26, 9.98], [1.3, 2.62, 10.01], [-0.04, 5.07, 10.07], [-1.44, 7.37, 10.07], [5.34, 0.29, 10.09], [3.99, 2.6, 10.09], [2.59, 4.98, 10.09], [1.24, 7.37, 10.06], [6.72, 2.71, 10.16]], "top_of_the_easiest_route_A": [[9.99, 3.34, 18.35], [12.06, 1.21, 18.32], [2.09, 4.08, 18.36], [14.12, -0.96, 18.36], [4.12, 1.94, 18.35], [5.0, 4.84, 18.37], [0.02, 6.22, 18.4], [6.19, -0.24, 18.4], [7.04, 2.65, 18.37], [7.91, 5.51, 18.37], [8.33, -2.35, 18.4], [9.15, 0.51, 18.36], [11.24, -1.65, 18.35], [8.7, 2.21, 19.55], [10.82, 0.04, 19.5], [11.66, 2.86, 19.5], [12.87, -2.19, 19.55], [2.87, 0.72, 19.5], [3.78, 3.61, 19.55], [9.57, 5.0, 19.54], [4.91, -1.5, 19.53], [5.77, 1.47, 19.54], [6.65, 4.33, 19.54], [1.76, 5.74, 19.53], [7.88, -0.61, 19.53], [4.61, 6.52, 19.54], [1.18, 5.91, 21.86], [5.34, -1.08, 21.86], [3.97, 1.2, 21.75], [2.53, 3.52, 21.76], [3.86, 5.81, 21.76], [8.02, -1.2, 21.86], [6.76, 1.18, 21.76], [5.32, 3.51, 21.74], [6.6, 5.89, 21.74], [10.68, -1.15, 21.75], [9.41, 1.17, 21.76], [8.02, 3.59, 21.74], [9.32, 6.0, 21.76], [13.42, -1.06, 21.76], [12.06, 1.21, 21.77], [10.7, 3.58, 21.75], [7.51, 7.22, 12.29], [9.52, 5.1, 12.27], [5.0, -1.4, 12.28], [0.74, 2.97, 12.31], [1.64, 5.83, 12.31], [7.88, -0.68, 12.38], [2.98, 0.83, 12.31], [3.73, 3.67, 12.28], [4.52, 6.51, 12.1], [10.86, -0.01, 12.33], [5.84, 1.5, 12.28], [6.63, 4.37, 12.3], [8.69, 2.19, 12.3], [-1.65, 6.76, 13.48], [0.39, 4.61, 13.48], [1.23, 7.48, 13.49], [2.46, 2.47, 13.44], [3.31, 5.36, 13.45], [9.57, -1.17, 13.43], [4.58, 0.28, 13.48], [5.39, 3.18, 13.46], [6.23, 6.05, 13.43], [12.52, -0.44, 13.44], [7.46, 1.0, 13.51], [8.3, 3.86, 13.46], [10.38, 1.7, 13.44], [7.91, 5.55, 14.67], [9.97, 3.39, 14.67], [-0.01, 6.27, 14.67], [12.06, 1.24, 14.64], [2.07, 4.12, 14.67], [2.91, 7.01, 14.67], [3.31, -0.93, 14.66], [4.14, 1.97, 14.68], [4.98, 4.87, 14.65], [11.22, -1.66, 14.65], [6.21, -0.21, 14.69], [7.04, 2.67, 14.68], [9.14, 0.53, 14.68], [9.56, 5.06, 15.92], [11.64, 2.91, 15.9], [1.66, 5.79, 15.93], [2.9, 0.75, 15.9], [3.73, 3.64, 15.9], [4.58, 6.52, 15.91], [4.98, -1.42, 15.93], [5.8, 1.47, 15.92], [6.64, 4.35, 15.91], [12.89, -2.14, 15.9], [7.89, -0.7, 15.93], [8.72, 2.18, 15.91], [10.81, 0.02, 15.89], [8.31, 3.84, 17.15], [10.39, 1.69, 17.15], [0.41, 4.58, 17.17], [12.48, -0.47, 17.15], [2.48, 2.42, 17.15], [3.33, 5.31, 17.15], [9.15, 6.73, 17.16], [4.56, 0.25, 17.17], [5.38, 3.15, 17.15], [6.25, 6.03, 17.15], [6.65, -1.91, 17.2], [7.47, 0.98, 17.16], [9.56, -1.18, 17.16], [10.68, 0.43, 1.59], [9.36, 2.76, 1.55], [8.01, 5.09, 1.52], [6.64, 7.44, 1.55], [2.59, 0.38, 1.59], [1.27, 2.76, 1.59], [-0.08, 5.09, 1.53], [-1.46, 7.41, 1.53], [5.28, 0.39, 1.54], [3.96, 2.74, 1.55], [2.62, 5.11, 1.53], [1.24, 7.44, 1.52], [7.98, 0.42, 1.53], [6.64, 2.75, 1.52], [5.3, 5.11, 1.52], [3.94, 7.46, 1.55], [9.33, -0.38, 3.67], [8.0, 1.96, 3.65], [6.65, 4.3, 3.64], [5.29, 6.64, 3.64], [1.23, -0.39, 3.69], [-0.11, 1.97, 3.68], [-1.45, 4.31, 3.65], [-2.81, 6.64, 3.65], [3.96, -0.4, 3.67], [2.61, 1.95, 3.68], [1.25, 4.31, 3.66], [-0.1, 6.64, 3.65], [6.65, -0.39, 3.66], [5.31, 1.94, 3.65], [3.96, 4.3, 3.65], [2.6, 6.64, 3.64], [8.01, 0.39, 5.84], [6.66, 2.73, 5.82], [5.31, 5.06, 5.81], [3.94, 7.4, 5.82], [10.69, 0.38, 5.82], [9.36, 2.75, 5.81], [8.0, 5.07, 5.82], [6.64, 7.39, 5.82], [2.6, 0.36, 5.81], [1.25, 2.73, 5.8], [-0.1, 5.08, 5.82], [-1.46, 7.4, 5.82], [5.32, 0.37, 5.84], [3.98, 2.71, 5.82], [2.61, 5.05, 5.79], [1.25, 7.4, 5.82], [9.32, -0.46, 7.98], [8.04, 1.98, 7.94], [6.66, 4.28, 7.94], [5.26, 6.61, 7.92], [12.03, -0.42, 7.9], [10.71, 1.96, 7.88], [9.36, 4.32, 7.92], [7.98, 6.62, 7.91], [3.95, -0.43, 7.94], [2.62, 1.91, 7.89], [1.26, 4.26, 7.92], [-0.1, 6.66, 7.95], [6.7, -0.46, 8.0], [5.34, 1.92, 7.92], [3.97, 4.23, 7.94], [2.6, 6.58, 7.88], [8.06, 0.56, 10.1], [6.7, 2.75, 10.09], [5.27, 5.01, 10.09], [10.67, 0.45, 9.99], [9.49, 2.89, 10.09], [7.97, 5.1, 10.09], [6.54, 7.42, 10.05], [2.54, 0.31, 9.99], [1.3, 2.63, 9.97], [0.02, 5.18, 10.07], [-1.59, 7.4, 10.08], [5.34, 0.22, 10.1], [4.03, 2.52, 10.1], [2.62, 4.84, 10.06], [2.64, 7.38, 10.36]]}, "run_times": ["search for forms and paths on the learned potential PET-MAD, 23 runs (95 to 187 atoms): 2 to 2,292 s each on 8 vCPUs (AMD EPYC, Intel Xeon).", "search for forms and paths on the learned potential PET-MAD, 2 runs (186 to 188 atoms): 2,711 to 10,930 s each on 16 vCPUs (AMD EPYC).", "force constants on the learned potential PET-MAD, from which DFT's optimiser starts, 20 runs (186 to 187 atoms): 57 to 357 s each on 8 vCPUs (AMD EPYC, Intel Xeon).", "r²SCAN relaxations of forms, paths and saddles in the DFT code, 23 runs (186 to 187 atoms): 15 to 188 s each on one H100.", "r²SCAN single point, with a search for lower electronic states, in the DFT code, 21 runs (95 to 187 atoms): 33 to 148 s each on one H100.", "PBEsol stresses of the perfect crystal, for its lattice, in the DFT code (2 atoms): 13 s on 16 vCPUs (AMD EPYC).", "PBEsol single point, with a search for lower electronic states, in the DFT code, 6 runs (186 to 187 atoms): 42 to 73 s each on one H100.", "RPBE stresses of the perfect crystal, for its lattice, in the DFT code (2 atoms): 13 s on 16 vCPUs (AMD EPYC).", "RPBE single point, with a search for lower electronic states, in the DFT code, 6 runs (186 to 187 atoms): 43 to 78 s each on one H100.", "PBEsol single point, with a search for lower electronic states, in the DFT code (187 atoms): 71 s on one H200.", "RPBE single point, with a search for lower electronic states, in the DFT code (187 atoms): 74 s on one H200.", "r²SCAN relaxations of forms, paths and saddles in the DFT code, 14 runs (95 to 96 atoms): 239 to 916 s each on 8 vCPUs (AMD EPYC 9755).", "PBEsol single point, with a search for lower electronic states, in the DFT code, 5 runs (95 to 96 atoms): 355 to 827 s each on 8 vCPUs (AMD EPYC, AMD EPYC 9755).", "RPBE single point, with a search for lower electronic states, in the DFT code, 5 runs (95 to 96 atoms): 338 to 806 s each on 8 vCPUs (AMD EPYC, AMD EPYC 9755)."]}